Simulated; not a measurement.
{"formula": "C12H9ClMnN8", "space_group": "P-1", "property": "magnetic ground state among collinear orders", "method": {"name": "r²SCAN+rVV10", "program": "dft", "known_error": "On insulators without a U in our tests, it told rightly whether a magnet has a net moment or is an antiferromagnet in 124 of 135, missed measured ordered moments by 0.4 μB on average, and gave an order to 9 of 22 that really have none. Its competing phases and elements may have used one too. Put on one zero, their energies agreed within 0.13 meV per atom in nine of ten, but about one magnetic run in fifty ended in another state."}, "notes": ["The moments are spins alone, and a site's is that within a sphere whose radius is about 0.4 of its atom's shortest bond.", "A label such as N4 counts that element's sites, in the structure's order.", "r²SCAN makes azides too stable beside N₂. So an azide can seem stable though the real one would release energy by giving off N₂.", "Without a U, the gap in r²SCAN+rVV10 of a compound with moments on an open d shell can be several times too narrow."], "caution": "Some of these results are doubtful; see the notes after them.", "structure": {"cell": {"a": 7.851, "b": 9.488, "c": 9.789, "alpha": 72.31, "beta": 78.78, "gamma": 80.06}, "sites": [["Mn", "2i", 0.1526, 0.0727, 0.0482], ["C", "2i", -0.0009, 0.2542, 0.2623], ["C", "2i", 0.0793, 0.7061, 0.6119], ["C", "2i", 0.1098, 0.3526, 0.1511], ["C", "2i", 0.1299, 0.9621, 0.663], ["C", "2i", 0.1876, 0.8007, 0.5091], ["C", "2i", 0.2153, 0.9297, 0.5356], ["C", "2i", 0.286, 0.4205, 0.9248], ["C", "2i", 0.3123, 0.5607, 0.9319], ["C", "2i", 0.3688, 0.3733, 0.8036], ["C", "2i", 0.4209, 0.6487, 0.8225], ["C", "2i", 0.4802, 0.4592, 0.6951], ["C", "2i", 0.4945, 0.4035, 0.2946], ["N", "2i", 0.0245, 0.8731, 0.762], ["N", "2i", 0.045, 0.8615, 0.0969], ["N", "2i", 0.0628, 0.7501, 0.1943], ["N", "2i", 0.0801, 0.6421, 0.2877], ["N", "2i", 0.1812, 0.3216, 0.0319], ["N", "2i", 0.349, 0.0002, 0.191], ["N", "2i", 0.3459, 0.0191, 0.876], ["N", "2i", 0.5012, 0.9906, 0.1549], ["H", "2i", 0.0541, 0.6037, 0.5962], ["H", "2i", 0.1266, 0.4533, 0.1763], ["H", "2i", 0.1466, 0.0625, 0.687], ["H", "2i", 0.248, 0.7757, 0.4085], ["H", "2i", 0.2489, 0.6038, 0.022], ["H", "2i", 0.2983, 1.006, 0.457], ["H", "2i", 0.3444, 0.2676, 0.7952], ["H", "2i", 0.4382, 0.7574, 0.828], ["H", "2i", 0.454, 0.5795, 0.397], ["Cl", "2i", 0.3581, 0.2947, 0.4325]], "relaxed_in": "r²SCAN+rVV10", "starting_structure": "a measured one from the Crystallography Open Database"}, "values": {"magnetic_order": "antiferromagnetic", "kind_of_order_is_decided_in_this_method": true, "net_moment_μB_per_formula_unit": 0.0, "site_moments_μB": {"Mn": [4.1, -4.1], "N4": [0.04, -0.04]}, "list_of_orders": [{"order": "the ground state's order (spins opposed in none of the Mn–Mn pairs at 3.37 Å, all at 5.36 Å, all at 7.87 Å and all at 8.45 Å)", "energy_meV_per_magnetic_atom": -32}, {"order": "spins opposed in none of the Mn–Mn pairs at 3.37 Å, all at 5.36 Å, all at 7.87 Å and none at 8.45 Å", "energy_meV_per_magnetic_atom": -32}, {"order": "spins opposed in none of the Mn–Mn pairs at 3.37 Å, all at 5.36 Å, none at 7.87 Å and all at 8.45 Å", "energy_meV_per_magnetic_atom": -31}, {"order": "spins opposed in all of the Mn–Mn pairs at 3.37 Å, all at 5.36 Å, all at 7.87 Å and all at 8.45 Å", "energy_meV_per_magnetic_atom": -29}, {"order": "parallel spins", "energy_meV_per_magnetic_atom": 0}]}, "ground_state": {"method": "r²SCAN+rVV10", "program": "dft", "energy_above_hull_meV_per_atom": 337}, "notes_on_the_results": {"notes": ["By their coarse meshes of k-points, the list's energies can be several meV off.", "Its volume ends 7% smaller than in the measured structure from which it began. The calculation leaves out thermal and zero-point expansion.", "Spins are parallel out to 3.37 Å, and opposed in all of the Mn–Mn pairs at 5.36 Å. The spins form alternating (−1 1 1) layers, 4.9 Å apart.", "This is the lowest state found from 23 collinear starts. The list's distances and energies, per Mn, are from rougher runs with fewer k-points, on one structure close to the final one. With the two compared states relaxed and with the full k-points, this state lies 28 meV per Mn below parallel spins. The list leaves out further states, from −0.1 up."]}}